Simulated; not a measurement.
{"formula": "TiTaC2", "space_group": "P4/mmm", "property": "barrier to an atom's migration", "of": {"atom": "C", "mechanism": "vacancy", "path": "the easiest"}, "method": {"name": "r²SCAN in a supercell, on paths from nudged elastic bands in the learned potential PET-MAD", "program": "The DFT code, with UPET 0.3.1 and ASE 3.30 for the paths"}, "notes": ["The barrier is the least energy, above the lowest form of one isolated vacancy, at which the hops that were found join into an endless path. The energy to make the vacancy, its binding to other defects, and zero-point motion are left out.", "The supercell has 64 atoms and repeats every 8.8 Å, with the crystal's lattice held. The vacancy is neutral, since the crystal is a metal.", "The potential's own values and the size corrections come from structures that the learned potential PET-MAD relaxed and DFT didn't. The potential was trained on r²SCAN.", "Each energy has its own size correction, for the strain between the defect and its periodic copies, which the potential finds in a cell of 320 atoms.", "An element's sites are numbered in the order in which the structure lists them.", "Fixed settings of the search for hops, unless a run says otherwise: BFGS relaxes the defect's forms to 0.015 eV/Å or for 150 steps, whichever comes first. A band starts with 5 to 9 images between its ends, and has springs of 1 eV/Å² and the improved tangent. FIRE moves it to 0.3 eV/Å or for 25 steps, and then, with its top image climbing and looser limits for the others, to 0.04 eV/Å or for 80 steps. A band that passes a resting place is split there. A top image that hasn't settled is then moved on its own, by BFGS. A hop is given up if its ends relax to other places, if over 0.12 eV/Å is left on its top image, or if an atom jumps over 2.2 Å between images. In a larger cell BFGS relaxes each form and saddle to 0.01 eV/Å or for 110 steps, with a saddle kept from moving along its band. Any band still running 120 minutes into the search is stopped, and so is any relaxation at 180 minutes.", "Fixed settings of DFT's correction of a hop: it takes up to 10 quasi-Newton steps, which start from the potential's force constants and move no atom over 0.2 Å. They end once the next is predicted to change the energy by under 0.02 eV, or 0.06 after the last that is allowed, and that change is added. A saddle whose first forces reach 0.15 eV/Å (rms) is also tested by a step off it, if any step is left.", "The values leave out spin–orbit coupling."], "caution": "Some of these results are doubtful; see the notes after them.", "values": {"barrier_eV": 4.07, "path_crosses_the_crystal": "in the ab plane", "hops_calculated_in_DFT": [{"between": "C2 and C2", "length_Å": 3.12, "direction": "along a", "saddle_above_the_lowest_form_eV": 4.07}, {"between": "C2 and C1", "length_Å": 3.11, "direction": "along ⟨111⟩", "saddle_above_the_lowest_form_eV": 4.56}], "neighbours_of_the_moving_atom": {"at_the_limiting_saddle": "2 Ti at 1.88 Å and 4 Ta at 2.70 Å", "nearest_other_atom_there": "C at 2.75 Å", "nearest_Ti_there_had_they_not_moved": "1.56 Å", "nearest_Ti_when_it_is_on_its_lattice_site": "4 at 2.20 Å"}, "size_correction_in_the_barrier_eV": -0.11, "by_the_learned_potential_alone": {"barrier_eV": 3.57, "energies_along_the_limiting_hop_without_size_correction_eV": [0.0, 1.15, 2.96, 3.67, 2.83, 1.03, 0.0], "limiting_hop_bows_by_Å": 0.0}}, "structure": {"cell": {"a": 3.115, "c": 4.391}, "sites": [["Ti", "1a", 0, 0, 0], ["Ta", "1d", 0.5, 0.5, 0.5], ["C", "1b", 0, 0, 0.5], ["C", "1c", 0.5, 0.5, 0]], "relaxed_in": "r²SCAN", "starting_structure": "an ordered model of a disordered alloy, made by putting other elements into a structure from the Materials Project or the Crystallography Open Database and relaxing it with the learned potential PET-OMat"}, "ground_state": {"method": "r²SCAN", "program": "dft", "energy_above_hull_meV_per_atom": 0, "magnetic_order": "none"}, "notes_on_the_results": {"notes": ["As the potential relaxes it, without DFT, the vacancy is lowest at C2. It is 0.18 eV higher at C1.", "On the potential's vacancy and saddle, r²SCAN found forces of 0.21 eV/Å (rms). Relaxing them in r²SCAN moved atoms by up to 0.03 Å. That took 1 step for the vacancy and 2 steps for the saddle.", "Joining hops into one network in all three directions takes 4.56 eV, by a calculation that rests partly on structures which only the potential relaxed.", "The potential's own barrier is rough, as any over 3 eV is, since a potential learns few cells that are so squeezed.", "In the supercell the potential has 3.67 eV for the saddle that limits its own easiest path, and on the same structures, with no atom moved, a second potential, PET-OMat, has 3.73 eV.", "The search follows a limited number of forms and hops, and can miss a lower path. Of 7 candidate hops, 3 were followed to a saddle."]}, "run_times": {"this_property": ["The learned potential PET-MAD, relaxations and nudged elastic bands for a vacancy's hops (63 atoms, at least 3 paths, minima and saddles relaxed again with 319 atoms): 7.4 min on 16 vCPUs (AMD EPYC).", "The learned potential PET-MAD, finite-difference Hessian to precondition DFT's steps, 3 runs (63 atoms): 51 to 65 s each on 4 vCPUs (AMD EPYC), summing to 2.9 min.", "r²SCAN single point, 9 runs (63 atoms, 75 k-points): 17 s to 1.9 min each on 16 vCPUs (AMD EPYC), summing to 7.6 min.", "Together these used 4.2 vCPU-hours."]}}